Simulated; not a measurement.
{"formula": "CaC2O4", "space_group": "Pmna", "property": "relaxed structure and formation energy", "method": {"name": "r²SCAN", "program": "dft", "known_error": "On oxides and halides in our tests, it missed measured formation enthalpies by 0.07 eV per atom and volumes by 1% on average. Its competing phases and elements may have used any of our builds. Put on one zero, their energies agreed within 0.13 meV per atom in nine of ten, but about one magnetic run in fifty ended in another state."}, "notes": ["A learned potential took the relaxation's first steps, and DFT finished it. No distortion of lower symmetry was looked for, except any that an order of spins or orbitals brings, so the crystal may be unstable against one.", "The hull is built from a list of measured and predicted phases of these elements, in the same method. Most of those were relaxed by a learned potential and then loosely by DFT, which in a few left the potential's cell as it was.", "A label such as C1 counts that element's sites, in the structure's order.", "The formation energy is relative to fcc Ca, graphite and O₂ molecules.", "The gap in r²SCAN is typically 20 to 30% too narrow, by our tests."], "caution": "Some of these results are doubtful; see the notes after them.", "structure": {"cell": {"a": 7.375, "b": 6.198, "c": 9.56}, "sites": [["Ca", "4h", 0, 0.0911, 0.1797], ["C", "4e", 0.3943, 0, 0], ["C", "4h", 0, 0.4335, 0.9307], ["O", "4h", 0, 0.2311, 0.9459], ["O", "4h", 0, 0.4667, 0.182], ["O", "8i", 0.1815, 0.0502, 0.3872]], "relaxed_in": "r²SCAN", "before_relaxation": {"source": "a calculated one from the Materials Project", "space_group": "P2/m", "cell": {"a": 6.237, "b": 7.487, "c": 9.668, "beta": 90.88}, "sites": [["Ca", "2m", 0.0863, 0, 0.3205], ["Ca", "2n", 0.0952, 0.5, 0.1808], ["C", "2i", 0, 0.1046, 0], ["C", "2k", 0, 0.3955, 0.5], ["C", "2m", 0.4353, 0, 0.5687], ["C", "2n", 0.4311, 0.5, 0.9316], ["O", "2m", 0.2318, 0, 0.5533], ["O", "2m", 0.4626, 0, 0.3183], ["O", "2n", 0.2286, 0.5, 0.9479], ["O", "2n", 0.4733, 0.5, 0.1819], ["O", "4o", 0.0482, 0.1804, 0.1135], ["O", "4o", 0.0484, 0.3198, 0.3875]]}}, "values": {"formation_energy_eV_per_atom": -1.961, "energy_above_hull_meV_per_atom": 70, "cohesive_energy_eV_per_atom": 6.06, "band_gap_eV": 3.59, "gap_is_direct": false, "least_direct_gap_eV": 3.65, "density_g_per_cm3": 1.95, "volume_Å3_per_atom": 15.61, "magnetic_order": "none", "dimensions_of_bonding": 3, "is_polar": false, "nearest_neighbours_Å": {"C–O": 1.24, "Ca–O": 2.33}, "neighbours": {"Ca": "7 O at 2.33 to 2.45 Å", "C1": "2 O at 1.25 Å (127° apart) and 1 C at 1.56 Å", "C2": "2 O at 1.24 and 1.26 Å (126° apart) and 1 C at 1.56 Å", "O1": "1 C at 1.26 Å and 2 Ca at 2.33 and 2.40 Å", "O2": "1 C at 1.24 Å and 1 Ca at 2.33 Å", "O3": "1 C at 1.25 Å and 2 Ca at 2.41 and 2.45 Å"}, "shortest_distances_of_other_pairs_Å": {"Ca–Ca": 3.62}, "lowest_mixture_of_other_formulas": [{"formula": "CaCO3", "space_group": "R-3c", "share_of_atoms": 0.714, "formation_energy_eV_per_atom": -2.433, "structure_is_from": "the Materials Project"}, {"formula": "CO2", "space_group": "Pa-3", "share_of_atoms": 0.214, "formation_energy_eV_per_atom": -1.365, "structure_is_from": "the Materials Project"}, {"formula": "C", "share_of_atoms": 0.071}], "energy_above_that_mixture_meV_per_atom": 70}, "measured": ["Measured on CaC2O4 (phase not stated): formation enthalpy -1360.6 kJ/mol (single crystal, 298 K)."], "notes_on_the_results": {"notes": ["The crystal's relaxation began in space group P2/m with 28 atoms in the primitive cell, and ended within 0.03 Å of the higher symmetry of space group Pmna.", "Through its 7 O, Ca shares edges with 3 Ca. That count leaves out C.", "Learned potentials relaxed some other structures of this formula and put them higher, and DFT didn't calculate them, so one may still be lower.", "No moments survive from a start with parallel spins.", "The band gap is indirect, from Γ to a point near k = (0.35, 0.5, 0.01). The least direct gap lies at Γ. Here k is in the reciprocal axes of the conventional cell."]}, "run_times": {"relaxation_and_ground_state": ["r²SCAN single point (28 atoms, 24 k-points, spin-polarised): 11 s on 16 vCPUs (AMD EPYC).", "r²SCAN relaxation, 2 runs (28 atoms): 10 s (24 k-points, 7 steps) and 11 s (90 k-points, 2 steps) on 16 vCPUs (AMD EPYC).", "r²SCAN single point with band energies, 3 runs (28 atoms, 24 k-points): from 6 s (bands at 15 k-points) to 15 s (bands at 74 k-points) on 16 vCPUs (AMD EPYC), summing to 29 s.", "Together these used 16 vCPU-minutes."]}}